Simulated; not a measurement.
{"step": "SiBr2I2* → SiBrI2* + Br*", "face": "tetragonal WSi₂(112)", "about": "Part of a network of reactions for the thermal atomic layer deposition of WSi2 on itself. The slab was cut from the crystal at rev-vdW-DF2's lattice (a = 3.226, c = 7.858 Å), and is 8.4 Å thick, with its lowest 57% of atoms held and Si outermost. In rev-vdW-DF2 it had the lowest surface energy of 19 endings of 9 low-index faces that aren't polar, each in its smallest cell, at chemical potentials midway between those of the film's equilibria with its two neighbouring solids. In rev-vdW-DF2's tests of this slab with Cl, CO and an adatom, a finer k-mesh than the energies' moved an energy of adsorption by up to 0.005 eV (0.3%), a wider cell (where the site was the same) by 0.04 eV (2.4%), and more held layers by 0.09 eV (5.5%), where the percentages are of those energies' mean size. Its outer atoms shift off their symmetric places, in patterns that lie within 0.02 eV a cell of one another. The film is taken to be this form of the crystal, though it may grow in another, or be amorphous.", "method": "Plane-wave PAW DFT in our DFT code. rev-vdW-DF2 made the structures and vibrations, from starts that learned potentials proposed, and r²SCAN+rVV10, optB88-vdW and RPBE are single points on those structures. optB88-vdW is close kin to rev-vdW-DF2, so their agreement shows little, and RPBE has no dispersion, so it binds large fragments too weakly. A star marks what is adsorbed. Each fragment is alone in its cell on a clean face, where a film that grows is crowded and rough. Energies are electronic, with no zero-point energy unless they say so. The slab is W24Si60, with its lowest 48 atoms held, in a cell of 1.24 nm² by 27.5 Å, with a dipole correction. Its k-mesh is 2×2 shifted for structures and 3×3 for energies, which are extrapolated from a Gaussian smearing of 0.2 eV. Each energy had a search for lower electronic states. rev-vdW-DF2's also tested for a magnet, and the other methods have spin only where it found one. Wavenumbers are with the slab held still, so by the reduced mass the stretch of a bond to one of its atoms is too low, by up to about half where that atom is much the lighter. Reactants and products are each at their lowest found, and apart, from runs that aren't among those timed here. For a metal complex that any cycle doses, a whole silane, H2, O2, O3 and N2O, that is only among the forms in which it lands from the gas. Free molecules and solids were relaxed in rev-vdW-DF2 too, in cells and meshes of their own, and each method has one cutoff for them and the slab. Atoms count as bonded within 1.22 times the sum of their covalent radii plus 0.1 Å, and hollows of different stacking aren't told apart.", "search": "The learned potential PET-MAD began 18 scans and 40 guesses with the bonds half made, and refined the lowest, which it also tried at 24 other places. Another learned potential climbed from 32 copies of the lowest tops. DFT tried 2 of the lowest paths, and a lower one may exist. Moves between sites and conformers are taken to be faster than the step. One calculator jumped between all these structures, which is the likely cause of any warning on its trajectory's energy.", "known_errors": ["Against 15 barriers of small molecules on Ru, Rh, Ir and NiAl, derived from measurements (three are those of functionals that match molecular beams, one of them RPBE), the mean absolute error was 0.41 eV (46% of the mean size) in rev-vdW-DF2, 0.50 (55%) in r²SCAN+rVV10, 0.35 (39%) in optB88-vdW and 0.16 (18%) in RPBE. On average rev-vdW-DF2 put the 7 from the gas 0.56 eV (77%) too low, the 5 splittings on the surface 0.29 eV (31%) too low and the 3 recombinations 0.28 eV (22%) too high. In rev-vdW-DF2, 29 differences between them of over 0.2 eV (0.87 on average) were 58% off, and 86% had the right sign. So rev-vdW-DF2 missed our pass mark (0.2 eV and 25%, with differences under 50% off and 85% right in sign). RPBE met it. Trends between faces are barely tested. No measured case had a halogen, a precursor or a large ligand, or was on Mo or a silicide.", "A random 162 steps were searched again on PET-MAD alone, about three times as hard and from another seed. In rev-vdW-DF2 its top was over 0.1 eV lower (about 14% of a typical barrier) in 24, and that much higher in 11. Only 10 of the lower ones were converged saddles that lead to the products, and those were at most 0.5 eV lower.", "As a test of the program alone, VASP made r²SCAN+rVV10 single points on the same structures for 1099 steps of smaller fragments without spin. Its barriers differed from our DFT code's by a mean 0.004 eV (0.6% of their mean size), and by at most 0.03."], "outcome": "The top is a saddle that was converged on DFT's forces, with a negative curvature along its mode. DFT relaxations from its two sides gave the structures before and after it. Those could stop at 0.05 eV/Å, so either may be a shelf and no true minimum.", "top_above_the_reactants_eV": {"r²SCAN+rVV10": 0.22, "optB88-vdW": 0.15, "RPBE": 0.03}, "top_above_the_free_molecule_eV": {"rev-vdW-DF2": -1.07, "r²SCAN+rVV10": -0.89, "optB88-vdW": -1.21, "RPBE": 0.09, "range": "1.30 eV, 160% of their mean size (0.32 eV without RPBE)", "signs": "differ, but only by RPBE's"}, "reaction_energy_eV": {"r²SCAN+rVV10": -1.46, "optB88-vdW": -1.05, "RPBE": -1.14, "signs": "agree"}, "rates": {"about": "By transition-state theory, at kT/h over the highest in free energy of the top and the two sides, with no tunnelling, diffusion or count of equivalent paths. Where two fragments meet, a constant is per site, and is to be multiplied by both coverages. The adsorbate's atoms vibrate harmonically on a rigid slab, with imaginary modes and those under 50 cm⁻¹ raised to that, which understates the entropy of what is loosely bound.", "°C": [200, 300, 400], "forward": {"rev-vdW-DF2_zero_point_change_to_the_top_eV": 0.0, "rev-vdW-DF2_prefactor_over_the_top_at_300_°C_per_s": "1.8e+12", "log10_rate_constant_per_s": {"rev-vdW-DF2": [10.3, 10.7, 10.9], "r²SCAN+rVV10": [10.0, 10.4, 10.7], "optB88-vdW": [10.7, 11.0, 11.2], "RPBE": [12.0, 12.0, 12.1], "range": [2.0, 1.6, 1.4], "range_without_RPBE": [0.7, 0.6, 0.5]}}, "backward": {"rev-vdW-DF2_zero_point_change_to_the_top_eV": -0.01, "rev-vdW-DF2_prefactor_over_the_top_at_300_°C_per_s": "5.0e+12", "log10_rate_constant_per_s": {"rev-vdW-DF2": [-1.7, 0.8, 2.6], "r²SCAN+rVV10": [-5.0, -1.9, 0.3], "optB88-vdW": [0.0, 2.2, 3.8], "RPBE": [0.3, 2.5, 4.0], "range": [5.3, 4.4, 3.7], "range_without_RPBE": [5.0, 4.1, 3.5]}}, "from_the_gas": {"about": "Of an ideal gas that is trapped at every collision, and then either leaves or takes this step, on 15 sites a nm².", "collisions_per_site_and_s_at_10_Pa": [3800.0, 3500.0, 3200.0], "log10_chance_per_collision": {"rev-vdW-DF2": [0.0, 0.0, 0.0], "r²SCAN+rVV10": [0.0, 0.0, 0.0], "optB88-vdW": [0.0, 0.0, 0.0], "RPBE": [-6.0, -5.7, -5.4], "range": [6.0, 5.7, 5.4], "range_without_RPBE": [0.0, 0.0, 0.0]}}}, "in_rev-vdW-DF2": {"apart": {"SiBr2I2*": "Br to 1 Si; I to 1 Si", "Br*": "Br to 1 Si", "SiBrI2*": "Si to 1 Si and 1 W; I to 1 Si (×2)"}, "along_the_path": {"before": {"eV_against_the_top_on_the_structures_mesh": -0.15, "parting_Si2–Br3_Å": 2.73, "bonded": "Br to 1 Si; I to 1 Si"}, "top": {"eV_against_the_top_on_the_structures_mesh": 0.0, "parting_Si2–Br3_Å": 3.33, "bonded": "Br to 1 Si; I to 1 Si"}, "after": {"eV_against_the_top_on_the_structures_mesh": -0.86, "parting_Si2–Br3_Å": 3.6, "bonded": "Si to 1 Si; Br to 1 Si; I to 1 Si (×2)"}}, "at_the_top": {"bonds_to_the_slab_Å": {"Br3–Si(s)": [2.31], "I4–Si(s)": [2.6]}, "own_bonds_Å": {"Br1–Si2": 2.3, "Si2–I4": 2.87, "Si2–I5": 2.66}, "bader_charge_e": -1.01, "bader_charges_e": {"Br1": -0.62, "Si2": 0.96, "Br3": -0.62, "I4": -0.34, "I5": -0.39}, "work_function_eV": {"clean": 4.63, "with_it": 5.29}, "wavenumbers_cm-1": "22i 19 27 28 35 43 49 61 75 90 104 171 199 245 359", "structure_Å": "Br1 0.00 0.00 5.75; Si2 -0.76 -0.06 3.58; Br3 -3.17 -1.99 2.36; I4 0.87 2.06 2.52; I5 0.87 -1.92 2.59; Si(s) -2.67 -1.75 0.12; Si(s) 0.51 1.52 0.00"}}, "notes": ["SiBr2I2* is taken as it lands from the gas, with no full bond from its Si to the slab. A form with one may be much lower, and may be the one in which it lands on another face."], "doubts": ["Some of these results are doubtful; see the notes after them."], "notes_on_the_results": {"doubts": ["SiBr2I2* has a pose 0.62 eV lower in rev-vdW-DF2 that counts as broken, though its Si–I distance is only 3.15 Å, so its energy depends on where a bond is taken to end."]}, "run_times": ["a search for a fragment's poses with the learned potential PET-MAD (89 atoms): 392 s on 16 vCPUs (AMD EPYC).", "a search for a step's saddles with the learned potential PET-MAD (89 atoms): 3,439 s on 16 vCPUs (Intel Xeon).", "rev-vdW-DF2 search for a saddle and its ends in our DFT code, with the learned potential PET-MAD choosing the steps, 2 runs (89 atoms): 451 to 742 s each on 16 vCPUs (AMD EPYC).", "rev-vdW-DF2 relaxation of a slab in our DFT code (84 atoms): 26 s on 16 vCPUs (AMD EPYC).", "rev-vdW-DF2 single point on a slab in our DFT code, with a search for lower electronic states, 3 runs (84 to 89 atoms): 15 to 499 s each on 16 vCPUs (AMD EPYC, Intel Xeon).", "r²SCAN+rVV10 single point on a slab in our DFT code, with a search for lower electronic states, 2 runs (84 to 89 atoms): 90 to 283 s each on 16 vCPUs (AMD EPYC, Intel Xeon).", "optB88-vdW single point on a slab in our DFT code, with a search for lower electronic states, 2 runs (84 to 89 atoms): 30 to 154 s each on 16 vCPUs (AMD EPYC, Intel Xeon).", "RPBE single point on a slab in our DFT code, with a search for lower electronic states, 2 runs (84 to 89 atoms): 39 to 66 s each on 16 vCPUs (Intel Xeon).", "searches for saddles and their ends with a learned potential, and not DFT (89 atoms): 27 s on one shared H100.", "rev-vdW-DF2 force constants of an adsorbate by finite differences in our DFT code (89 atoms): 452 s on 16 vCPUs (AMD EPYC)."]}